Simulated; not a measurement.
{"formula": "K3Tl3CaI8", "space_group": "R-3m", "property": "orbital make-up of the electronic states", "method": {"name": "r²SCAN+rVV10, with Löwdin's projections of the states", "program": "our DFT code", "known_error": "In our tests on 61 crystals, our DFT code and VASP agreed within 0.05 eV on a centre and 1 point on a share nine times in ten, but another choice of orbitals often changes a share by 10 to 60% of itself, and typically moves a centre by 0.1 eV, or by 0.3 for an early metal's d and 0.7 for a metal's p."}, "notes": ["Our DFT code projects the states on free atoms' orbitals, made orthogonal by Löwdin's method, and our own script averages over energy, so counts and shares are approximate.", "A shell's centre is the mean energy of the middle 80% of its filled states, over all its element's atoms, and its marks are the means around their 10% and 90% points. Its count includes its share of the bonds, so a formally empty shell has one too.", "Energies are from the valence-band top, and states are counted down to −17 eV. A shell may have gaps between its marks, so its centre is a mean and needn't be a level. Weight in a distant band can pull a mark far out, and the centre too.", "The shares of the highest filled and the lowest empty state are means over any states that are degenerate with them. Those within 0.3 eV can differ, since a flatter band nearby can outweigh that state.", "The rest of the states lies in shells that aren't named, such as most elements' outer s, or in no orbital, as between the atoms. Most metals' empty p shells aren't projected on, so their neighbours' counts and shares take in part of that weight.", "The empty d shell of Ca is projected on for the shares, and not for the counts.", "The d shell of Ca is wide enough to take in part of the neighbours' states, so its weight in the filled states can be too high.", "These states are calculated without spin–orbit coupling, which would split I 5p and Tl 6p.", "The remaining notes are on the crystal's structure and ground state.", "Without spin–orbit coupling, the gap in r²SCAN+rVV10 of a halide of Tl or Pb is typically about 10% too narrow.", "With spin–orbit coupling a gap in r²SCAN+rVV10 is usually too narrow, so it needn't be nearer the real one than the gap without."], "structure": {"cell": {"a": 9.828, "c": 24.058}, "sites": [["K", "9d", 0.5, 0, 0.5], ["Tl", "9e", 0.5, 0, 0], ["Ca", "3b", 0, 0, 0.5], ["I", "6c", 0, 0, 0.2493], ["I", "18h", 0.1517, 0.8483, 0.5758]], "relaxed_in": "r²SCAN+rVV10", "starting_structure": "a calculated one from the Alexandria database"}, "values": {"filled_shells": {"K 3p": {"electrons_per_atom": 6.0, "centre_eV": -12.93, "lower_mark_eV": -13.0, "upper_mark_eV": -12.8}, "Tl 6s": {"electrons_per_atom": 2.0, "centre_eV": -3.79, "lower_mark_eV": -4.5, "upper_mark_eV": -0.3}, "Tl 6p": {"electrons_per_atom": 0.9, "centre_eV": null, "lower_mark_eV": null, "upper_mark_eV": -1.2}, "I 5p": {"electrons_per_atom": 5.5, "centre_eV": -1.33, "lower_mark_eV": -2.3, "upper_mark_eV": -0.6}}, "shares_within_0.3_eV_of_the_valence_band_top_percent": {"I 5p": 76, "Tl 6s": 21, "Ca 3d": 1, "the rest": 2}, "shares_within_0.3_eV_of_the_conduction_band_bottom_percent": {"Tl 6p": 69, "I 5p": 5, "the rest": 25}, "shares_of_the_highest_filled_state_percent": {"I 5p": 78, "Tl 6s": 21, "the rest": 1}, "shares_of_the_lowest_empty_state_percent": {"Tl 6p": 64, "the rest": 36}}, "ground_state": {"method": "r²SCAN+rVV10", "program": "our DFT code", "energy_above_hull_meV_per_atom": 27, "magnetic_order": "none"}, "notes_on_the_results": {"notes": ["Part of Tl 6p lies far down, among the s bands, which pull its lower mark down to −11.5 eV, and can pull its centre too, which comes out at −3.17 eV, so neither is given as a value.", "The highest energy at which K 3p holds most of the states is −12.86 eV, and the next band begins 1.05 eV above that."]}, "run_times": {"this_property": ["Our DFT code, r²SCAN+rVV10 single point with density of states, 2 runs (15 atoms, 3×3×3 k-mesh, 7×7×7 k-mesh for the density of states): 61 to 68 s each on 16 vCPUs (Intel Xeon).", "Of these, the runs added for the analysis of the shells (methods run: r²SCAN+rVV10) used 16 vCPU-minutes.", "Of these, the runs added for the analysis of the band edges (methods run: r²SCAN+rVV10) used 18 vCPU-minutes.", "A calculation may also rest on runs that weren't added for it."]}}